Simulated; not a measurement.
{"formula": "Na5GdMo4O16", "space_group": "I4_1/a", "property": "Mössbauer parameters", "of": {"nucleus": "155Gd"}, "method": {"name": "r²SCAN", "program": "dft", "known_error": "In our tests its isomer shifts missed 17 measured ones by 0.02 mm/s on average, of a range of 0.7."}, "notes": ["The parameters are for atoms at rest. Velocities are for the γ ray of 86.5 keV. The coupling is eQVzz, for the ground level's tabulated quadrupole moment Q of +1270 mb (Stone, IAEA, INDC(NDS)-0833, 2021).", "The isomer shift is against a source in SmPd₃, from the density at the nucleus by a straight line that is fitted to the measured shifts of 17 sites. Thirteen of those sites are in closely related silicides, and none is in an oxide. In our tests on three metals, Vzz was 0.4 to 1.6 times the measured one.", "Spin–orbit coupling is left out, which can move the gradients at and beside Gd. In our tests it moved some heavy elements' by next to nothing, and Bi's in Bi₂Se₃ by over half.", "The gradients are those of the magnetic state, whose order, uneven filling of the orbitals or slight distortion can give a site a gradient or an asymmetry that the structure's symmetry forbids.", "The remaining notes are on the crystal's structure and ground state.", "In a wide-gap oxide of Ti, V, Nb, Ta, Mo or W, the gap in r²SCAN is typically 0 to 15% below the measured edge of absorption, by our tests.", "r²SCAN can choose the wrong magnetic order, or give one to a crystal that really has none."], "caution": "The crystal's structure or ground state is in some doubt; see the notes after the results.", "structure": {"origin_choice": 2, "cell": {"a": 11.432, "c": 11.368}, "sites": [["Na", "4a", 0, 0.25, 0.125], ["Na", "16f", 0.1215, 0.0459, 0.843], ["Gd", "4b", 0, 0.25, 0.625], ["Mo", "16f", 0.0943, 0.0686, 0.3611], ["O", "16f", 0.0297, 0.3983, 0.2746], ["O", "16f", 0.061, 0.3636, 0.7913], ["O", "16f", 0.0838, 0.4313, 0.562], ["O", "16f", 0.1803, 0.4656, 0.9822]], "relaxed_in": "r²SCAN", "starting_structure": "a calculated one from the Materials Project"}, "values": {"sites": {"Gd": {"isomer_shift_mm_per_s": 0.58, "quadrupole_coupling_mm_per_s": -1.81, "Vzz_1e21_V_per_m2": -4.1, "asymmetry": 0, "Vzz_axis": "along c"}}}, "ground_state": {"method": "r²SCAN", "program": "dft", "energy_above_hull_meV_per_atom": 0, "magnetic_order": "ferromagnetic", "kind_of_order_is_decided_in_this_method": false}, "notes_on_the_results": {"notes": ["No hyperfine field is given, since in our tests at Eu and Gd its contact part was 3 to 8 times the whole measured field.", "The remaining notes are on the crystal's structure and ground state.", "The magnetic order is undecided, since the lowest states are too close to rank with confidence."]}, "run_times": {"this_property": ["r²SCAN single point with electric field gradients (52 atoms, 4×4×4 k-mesh, spin-polarised): 99 s on 16 vCPUs (AMD EPYC)."]}}